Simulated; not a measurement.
{"pair": "Ni–Se", "atomic_numbers": [28, 34], "series": ["Short-range repulsion between Ni and another atom", "Short-range repulsion between Se and another atom"], "about": "The energy of two neutral atoms as they're pushed together, over that of the separate atoms in the same method. It sets how an ion scatters and slows in plasma etching, sputtering and implantation. Each value is that of the lowest electronic state found with the nuclei at rest. A real collision can be too fast to stay in that state, and can eject electrons, and in a solid the neighbours change the last few eV.", "method": "All-electron calculations in PySCF, spin-unrestricted, with scalar relativity (spin-free X2C), Gaussian nuclei, density fitting and no spin–orbit coupling. The basis is Dyall's uncontracted all-electron triple-zeta one, to which we added even-tempered diffuse functions, and d and f functions in its gaps. It has no counterpoise correction. Of the functionals, r²SCAN is the main one, and only ωB97M-V has a term for dispersion.", "search": "At each distance r²SCAN searched the spins and the numbers of filled σ, π, δ and φ orbitals, in the like double-zeta basis, with real orbitals and the symmetry C2v. It moved one electron at a time, tried the neighbouring distances' configurations and orbitals, and tried opposite spins on the two atoms. The other methods ranked up to twelve of its configurations within 2 eV of its lowest, in that basis. Its own lowest few and each of theirs were then run in the triple-zeta basis, where each method gives its lowest. They all start from r²SCAN's orbitals, so they can miss a state that it puts higher or lacks, as where Hartree–Fock would part the two spins further, or slide into another of the same symmetry. No solution's stability was tested, so one may be a saddle point, and too high. For each free atom, up to eight within 2 eV were run in every method. A d-block atom was also run from every high-spin filling of its s and d orbitals, and of their hybrids. Under about 100 eV, Hartree–Fock then made a like search of its own for the pair, and gives the lower of its two results. MP2 and CCSD(T) weren't run on that search's states.", "correlated_methods": "CCSD(T) is unrestricted MP2 in the triple-zeta basis, plus the difference between CCSD(T) and MP2 in the double-zeta one, without its highest empty orbitals. For the pair it's the lowest over the configurations that are lowest in r²SCAN, ωB97M-V or MP2. A run with an amplitude over 0.6 has broken down, and isn't counted, for the pair or for an atom. CCSD(T) also needs the same Hartree–Fock determinant in both bases. So under 100 eV it isn't given where a jump in the difference between their MP2 correlation energies suggests otherwise, as at about 0.2% of points. MP2 and CCSD(T) correlate the outer 32 of the 62 electrons, and are given only at distances where a gap still lies between those and the rest. In MP2 tests of four heavy pairs that freeze shallow shells, that raised the repulsion by up to 4% at 20 to 110 eV, and by up to 16% at a few eV.", "formulas": "ZBL, Kr–C and Molière aren't calculations of this pair. They're the general screened Coulomb formulas that simulators of sputtering and implantation use, with the last two on Firsov's screening length, as in SDTrimSP's manual (Mutzke et al., report IPP 2019-02).", "numerical_checks": "A sample of 89 pairs was searched again, about twice as widely. Atoms with open d shells are the hardest to search, and there is one such atom in 39 of those pairs, and two in 14. Of the sample's 1845 distances, the second search was over 0.05 eV lower at 5 (at worst by 0.08 eV, for Mg–La at 2.2 Å, or 4% of its energy of 2.11 eV), and the first at 4 (at worst by 0.12 eV, for Br–Zr at 2 Å, or 7.1% of its energy of -1.67 eV). At 24 test geometries of 12 pairs, a much finer grid, exact integrals on the same density, and dropping fewer nearly dependent functions each moved r²SCAN's repulsion by at most 0.004 eV, and at most 0.7%.", "lab_check": "This sort of pair hasn't been checked against measurements, which we have only for pairs of noble gases. Pairs of noble gases missed our check against 26 curves of 14 pairs, which were fitted to the scattering of fast beams between 1954 and 1974, and mostly come from one review (Leonas, Sov. Phys. Usp. 15, 266 (1973)). At the middles of those curves, from 0.4 to 78 eV, r²SCAN's closest approach is off by a mean 5.4% (the mark was 5%, the signed mean is +3.7% and the worst 13%), CCSD(T)'s by 5.4% and the ZBL formula's by 9.7%. In its changes between pairs, of a mean 0.61 Å, r²SCAN is off by 21% (the mark was a third), with the right sign in 219 of the 222 over 0.1 Å.", "doubts": ["Some of these results are doubtful; see the notes after them."], "free_atoms_in_r²SCAN": {"Ni": {"spin": 2, "highest_filled_level_eV": -4.99}, "Se": {"spin": 2, "highest_filled_level_eV": -5.98}}, "energies_eV": [{"distance_Å": 0.25, "r²SCAN": 9761.6, "LDA": 9740.3, "PBE0": 9756.2, "ωB97M-V": 9761.2, "Hartree–Fock": 9767.5, "MP2": 9768.0, "CCSD(T)": 9767.0, "ZBL": 9986.9, "Kr–C": 9891.1, "Molière": 9884.6}, {"distance_Å": 0.3, "r²SCAN": 6429.1, "LDA": 6412.1, "PBE0": 6424.9, "ωB97M-V": 6429.3, "Hartree–Fock": 6434.2, "ZBL": 6478.4, "Kr–C": 6466.2, "Molière": 6687.2}, {"distance_Å": 0.35, "r²SCAN": 4285.6, "LDA": 4272.7, "PBE0": 4282.1, "ωB97M-V": 4285.9, "Hartree–Fock": 4287.9, "ZBL": 4386.3, "Kr–C": 4401.7, "Molière": 4734.9}, {"distance_Å": 0.4, "r²SCAN": 2911.8, "LDA": 2902.0, "PBE0": 2909.3, "ωB97M-V": 2912.4, "Hartree–Fock": 2912.7, "ZBL": 3070.9, "Kr–C": 3090.3, "Molière": 3461.9}, {"distance_Å": 0.45, "r²SCAN": 2057.5, "LDA": 2049.9, "PBE0": 2055.9, "ωB97M-V": 2058.8, "Hartree–Fock": 2058.2, "ZBL": 2208.6, "Kr–C": 2223.9, "Molière": 2590.5}, {"distance_Å": 0.5, "r²SCAN": 1503.5, "LDA": 1496.1, "PBE0": 1502.9, "ωB97M-V": 1505.1, "Hartree–Fock": 1507.4, "ZBL": 1623.8, "Kr–C": 1633.6, "Molière": 1972.0}, {"distance_Å": 0.6, "r²SCAN": 835.3, "LDA": 829.2, "PBE0": 835.0, "ωB97M-V": 836.6, "Hartree–Fock": 841.6, "ZBL": 924.4, "Kr–C": 926.3, "Molière": 1184.9}, {"distance_Å": 0.7, "r²SCAN": 482.6, "LDA": 478.4, "PBE0": 482.5, "ωB97M-V": 483.6, "Hartree–Fock": 486.9, "ZBL": 554.4, "Kr–C": 553.1, "Molière": 735.9}, {"distance_Å": 0.8, "r²SCAN": 284.0, "LDA": 280.5, "PBE0": 284.4, "ωB97M-V": 285.1, "Hartree–Fock": 289.2, "MP2": 284.7, "CCSD(T)": 284.7, "ZBL": 345.7, "Kr–C": 343.4, "Molière": 467.5}, {"distance_Å": 0.9, "r²SCAN": 164.5, "LDA": 161.4, "PBE0": 164.9, "ωB97M-V": 165.5, "Hartree–Fock": 170.2, "MP2": 163.1, "CCSD(T)": 164.6, "ZBL": 222.1, "Kr–C": 219.5, "Molière": 301.9}, {"distance_Å": 1.0, "r²SCAN": 96.81, "LDA": 94.04, "PBE0": 97.1, "ωB97M-V": 97.47, "Hartree–Fock": 101.8, "MP2": 95.39, "CCSD(T)": 96.71, "ZBL": 146.2, "Kr–C": 143.6, "Molière": 197.4}, {"distance_Å": 1.1, "r²SCAN": 57.9, "LDA": 55.48, "PBE0": 58.35, "ωB97M-V": 58.84, "Hartree–Fock": 63.3, "MP2": 56.72, "CCSD(T)": 58.24, "ZBL": 98.32, "Kr–C": 95.51, "Molière": 130.4}, {"distance_Å": 1.2, "r²SCAN": 34.22, "LDA": 31.98, "PBE0": 34.83, "ωB97M-V": 35.32, "Hartree–Fock": 40.48, "MP2": 33.18, "CCSD(T)": 34.79, "ZBL": 67.34, "Kr–C": 64.4, "Molière": 86.91}, {"distance_Å": 1.3, "r²SCAN": 19.65, "LDA": 17.57, "PBE0": 20.27, "ωB97M-V": 20.7, "Hartree–Fock": 26.08, "MP2": 18.95, "CCSD(T)": 20.32, "ZBL": 46.89, "Kr–C": 43.88, "Molière": 58.31}, {"distance_Å": 1.4, "r²SCAN": 10.48, "LDA": 8.53, "PBE0": 11.11, "ωB97M-V": 11.48, "Hartree–Fock": 16.84, "MP2": 10.15, "CCSD(T)": 11.23, "ZBL": 33.16, "Kr–C": 30.15, "Molière": 39.35}, {"distance_Å": 1.5, "r²SCAN": 4.673, "LDA": 2.842, "PBE0": 5.292, "ωB97M-V": 5.629, "Hartree–Fock": 10.8, "MP2": 4.727, "CCSD(T)": 5.449, "ZBL": 23.77, "Kr–C": 20.86, "Molière": 26.7}, {"distance_Å": 1.6, "r²SCAN": 1.022, "LDA": -0.697, "PBE0": 1.628, "ωB97M-V": 1.942, "Hartree–Fock": 6.79, "MP2": 1.678, "CCSD(T)": 1.79, "ZBL": 17.27, "Kr–C": 14.51, "Molière": 18.19}, {"distance_Å": 1.8, "r²SCAN": -2.517, "LDA": -4.046, "PBE0": -1.946, "ωB97M-V": -1.641, "Hartree–Fock": 2.249, "MP2": -1.779, "CCSD(T)": -1.845, "ZBL": 9.43, "Kr–C": 7.121, "Molière": 8.542}, {"distance_Å": 2.0, "r²SCAN": -3.489, "LDA": -4.88, "PBE0": -2.951, "ωB97M-V": -2.615, "Hartree–Fock": 0.301, "MP2": -2.793, "CCSD(T)": -2.957, "ZBL": 5.356, "Kr–C": 3.543, "Molière": 4.061}], "closest_approach": {"about": "The turning point of a head-on collision with that energy in the centre-of-mass frame, by interpolating each method's energies.", "values": [{"energy_eV": 1, "distance_Å": {"r²SCAN": 1.601, "LDA": 1.545, "PBE0": 1.624, "ωB97M-V": 1.636, "Hartree–Fock": 1.894, "MP2": 1.628, "CCSD(T)": 1.63, "ZBL": 2.661, "Kr–C": 2.37, "Molière": 2.384}, "formulas'_errors_in_%_of_r²SCAN's_distance": {"ZBL": 66.2, "Kr–C": 48.1, "Molière": 48.9}, "of_the_methods_but_Hartree–Fock": {"spread_in_%_of_r²SCAN's_distance": 5.7, "against_ZBL": "all stop the atoms closer together"}}, {"energy_eV": 3, "distance_Å": {"r²SCAN": 1.54, "LDA": 1.496, "PBE0": 1.556, "ωB97M-V": 1.566, "Hartree–Fock": 1.756, "MP2": 1.551, "CCSD(T)": 1.561, "ZBL": 2.217, "Kr–C": 2.048, "Molière": 2.082}, "formulas'_errors_in_%_of_r²SCAN's_distance": {"ZBL": 44.0, "Kr–C": 33.0, "Molière": 35.2}, "of_the_methods_but_Hartree–Fock": {"spread_in_%_of_r²SCAN's_distance": 4.5, "against_ZBL": "all stop the atoms closer together"}}, {"energy_eV": 10, "distance_Å": {"r²SCAN": 1.407, "LDA": 1.38, "PBE0": 1.416, "ωB97M-V": 1.421, "Hartree–Fock": 1.517, "MP2": 1.402, "CCSD(T)": 1.418, "ZBL": 1.78, "Kr–C": 1.704, "Molière": 1.758}, "formulas'_errors_in_%_of_r²SCAN's_distance": {"ZBL": 26.5, "Kr–C": 21.1, "Molière": 25.0}, "of_the_methods_but_Hartree–Fock": {"spread_in_%_of_r²SCAN's_distance": 2.9, "against_ZBL": "all stop the atoms closer together"}}, {"energy_eV": 30, "distance_Å": {"r²SCAN": 1.224, "LDA": 1.211, "PBE0": 1.228, "ωB97M-V": 1.231, "Hartree–Fock": 1.268, "MP2": 1.218, "CCSD(T)": 1.228, "ZBL": 1.43, "Kr–C": 1.401, "Molière": 1.47}, "formulas'_errors_in_%_of_r²SCAN's_distance": {"ZBL": 16.8, "Kr–C": 14.5, "Molière": 20.0}, "of_the_methods_but_Hartree–Fock": {"spread_in_%_of_r²SCAN's_distance": 1.6, "against_ZBL": "all stop the atoms closer together"}}, {"energy_eV": 100, "distance_Å": {"r²SCAN": 0.994, "LDA": 0.988, "PBE0": 0.994, "ωB97M-V": 0.995, "Hartree–Fock": 1.004, "MP2": 0.991, "CCSD(T)": 0.994, "ZBL": 1.096, "Kr–C": 1.089, "Molière": 1.165}, "formulas'_errors_in_%_of_r²SCAN's_distance": {"ZBL": 10.2, "Kr–C": 9.5, "Molière": 17.3}, "of_the_methods_but_Hartree–Fock": {"spread_in_%_of_r²SCAN's_distance": 0.7, "against_ZBL": "all stop the atoms closer together"}}, {"energy_eV": 300, "distance_Å": {"r²SCAN": 0.79, "LDA": 0.788, "PBE0": 0.79, "ωB97M-V": 0.79, "Hartree–Fock": 0.793, "ZBL": 0.831, "Kr–C": 0.83, "Molière": 0.901}, "formulas'_errors_in_%_of_r²SCAN's_distance": {"ZBL": 5.3, "Kr–C": 5.0, "Molière": 14.1}, "of_the_methods_but_Hartree–Fock": {"spread_in_%_of_r²SCAN's_distance": 0.4, "against_ZBL": "all stop the atoms closer together"}}, {"energy_eV": 1000, "distance_Å": {"r²SCAN": 0.568, "LDA": 0.567, "PBE0": 0.568, "ωB97M-V": 0.569, "Hartree–Fock": 0.57, "ZBL": 0.585, "Kr–C": 0.586, "Molière": 0.635}, "formulas'_errors_in_%_of_r²SCAN's_distance": {"ZBL": 3.0, "Kr–C": 3.1, "Molière": 11.7}, "of_the_methods_but_Hartree–Fock": {"spread_in_%_of_r²SCAN's_distance": 0.2, "against_ZBL": "all stop the atoms closer together"}}, {"energy_eV": 3000, "distance_Å": {"r²SCAN": 0.3959, "LDA": 0.3955, "PBE0": 0.3958, "ωB97M-V": 0.396, "Hartree–Fock": 0.396, "ZBL": 0.4034, "Kr–C": 0.4044, "Molière": 0.4243}, "formulas'_errors_in_%_of_r²SCAN's_distance": {"ZBL": 1.9, "Kr–C": 2.1, "Molière": 7.2}, "of_the_methods_but_Hartree–Fock": {"spread_in_%_of_r²SCAN's_distance": 0.1, "against_ZBL": "all stop the atoms closer together"}}]}, "momentum_transfer_cross_section": {"about": "The classical scattering integral of 1 − cos θ over the impact area, at that energy in the centre-of-mass frame, by our own quadrature. A calculated curve counts only where it's positive, so the pair's attraction is left out. The nuclear stopping is the energy that the moving atom loses to one at rest, integrated over the impact area, and so is that area times half its loss in a head-on collision. It's for the elements' mean masses, and leaves out electronic stopping.", "values": [{"energy_eV": 100, "area_Å²": {"r²SCAN": 3.57, "LDA": 3.53, "PBE0": 3.58, "ωB97M-V": 3.59, "Hartree–Fock": 3.66, "MP2": 3.54, "CCSD(T)": 3.58, "ZBL": 4.43, "Kr–C": 4.36, "Molière": 4.92}, "formulas'_errors_in_%_of_r²SCAN's_area": {"ZBL": 24.1, "Kr–C": 22.0, "Molière": 37.8}, "nuclear_stopping": {"Ni on Se": {"energy_in_the_laboratory_eV": 174, "eV_Å²": {"r²SCAN": 305.0, "ZBL": 378.0}}, "Se on Ni": {"energy_in_the_laboratory_eV": 235, "eV_Å²": {"r²SCAN": 410.0, "ZBL": 509.0}}}}, {"energy_eV": 300, "area_Å²": {"r²SCAN": 2.31, "LDA": 2.29, "PBE0": 2.31, "ωB97M-V": 2.31, "Hartree–Fock": 2.32, "ZBL": 2.63, "Kr–C": 2.62, "Molière": 3.06}, "formulas'_errors_in_%_of_r²SCAN's_area": {"ZBL": 13.9, "Kr–C": 13.4, "Molière": 32.6}, "nuclear_stopping": {"Ni on Se": {"energy_in_the_laboratory_eV": 523, "eV_Å²": {"r²SCAN": 590.0, "ZBL": 672.0}}, "Se on Ni": {"energy_in_the_laboratory_eV": 704, "eV_Å²": {"r²SCAN": 794.0, "ZBL": 904.0}}}}, {"energy_eV": 1000, "area_Å²": {"r²SCAN": 1.27, "LDA": 1.27, "PBE0": 1.27, "ωB97M-V": 1.27, "Hartree–Fock": 1.27, "ZBL": 1.36, "Kr–C": 1.36, "Molière": 1.61}, "formulas'_errors_in_%_of_r²SCAN's_area": {"ZBL": 6.8, "Kr–C": 6.9, "Molière": 26.7}, "nuclear_stopping": {"Ni on Se": {"energy_in_the_laboratory_eV": 1743, "eV_Å²": {"r²SCAN": 1080.0, "ZBL": 1160.0}}, "Se on Ni": {"energy_in_the_laboratory_eV": 2345, "eV_Å²": {"r²SCAN": 1460.0, "ZBL": 1560.0}}}}, {"energy_eV": 3000, "area_Å²": {"r²SCAN": 0.646, "LDA": 0.644, "PBE0": 0.646, "ωB97M-V": 0.646, "Hartree–Fock": 0.646, "ZBL": 0.676, "Kr–C": 0.679, "Molière": 0.776}, "formulas'_errors_in_%_of_r²SCAN's_area": {"ZBL": 4.6, "Kr–C": 5.1, "Molière": 20.1}, "nuclear_stopping": {"Ni on Se": {"energy_in_the_laboratory_eV": 5230, "eV_Å²": {"r²SCAN": 1650.0, "ZBL": 1730.0}}, "Se on Ni": {"energy_in_the_laboratory_eV": 7036, "eV_Å²": {"r²SCAN": 2220.0, "ZBL": 2330.0}}}}]}, "electronic_states": {"about": "In r²SCAN. The screening is the energy as a share of the bare nuclei's repulsion. The spin is the excess of electrons with one spin over those with the other, or 2S. Where S² is well over S(S + 1), the determinant mixes several spin states, and its spin needn't be the true ground state's. Other methods' spins are given where their lowest configuration's differs. A dipole is positive if the second atom's end is. The next configuration's energy is over the lowest's, and is given only where one that was run lies within 1 eV. It has to differ in its numbers of σ, π, δ or φ electrons, or of doubly filled orbitals.", "values": [{"distance_Å": 0.25, "screening": 0.178, "electrons": "26 σ, 24 π, 12 δ", "spin": 0, "S²": 0.0, "highest_filled_level_eV": -6.87, "dipole_D": 0.36, "starts_tried": 6}, {"distance_Å": 0.3, "screening": 0.141, "electrons": "26 σ, 24 π, 12 δ", "spin": 0, "S²": 0.0, "highest_filled_level_eV": -6.85, "dipole_D": 0.36, "starts_tried": 8}, {"distance_Å": 0.35, "screening": 0.109, "electrons": "28 σ, 24 π, 10 δ", "spin": 2, "S²": 2.0, "highest_filled_level_eV": -4.29, "dipole_D": 1.04, "next_configuration_eV": 0.42, "starts_tried": 22}, {"distance_Å": 0.4, "screening": 0.085, "electrons": "28 σ, 24 π, 10 δ", "spin": 2, "S²": 2.0, "highest_filled_level_eV": -4.01, "dipole_D": 1.33, "next_configuration_eV": 0.67, "starts_tried": 24}, {"distance_Å": 0.45, "screening": 0.0675, "electrons": "27 σ, 26 π, 9 δ", "spin": 4, "S²": 6.0, "highest_filled_level_eV": -3.85, "dipole_D": 3.82, "next_configuration_eV": 0.05, "starts_tried": 25}, {"distance_Å": 0.5, "screening": 0.0548, "electrons": "26 σ, 28 π, 8 δ", "spin": 0, "S²": 0.0, "highest_filled_level_eV": -3.18, "dipole_D": 5.53, "spin_in_other_methods": {"PBE0": 2, "Hartree–Fock": 4}, "next_configuration_eV": 0.0, "starts_tried": 19}, {"distance_Å": 0.6, "screening": 0.0366, "electrons": "26 σ, 28 π, 8 δ", "spin": 0, "S²": 0.0, "highest_filled_level_eV": -6.28, "dipole_D": 2.32, "starts_tried": 8}, {"distance_Å": 0.7, "screening": 0.0246, "electrons": "26 σ, 28 π, 8 δ", "spin": 0, "S²": 0.0, "highest_filled_level_eV": -6.08, "dipole_D": 1.49, "starts_tried": 6}, {"distance_Å": 0.8, "screening": 0.0166, "electrons": "26 σ, 28 π, 8 δ", "spin": 0, "S²": 0.0, "highest_filled_level_eV": -6.52, "dipole_D": -0.11, "starts_tried": 7}, {"distance_Å": 0.9, "screening": 0.0108, "electrons": "26 σ, 28 π, 8 δ", "spin": 0, "S²": 0.0, "highest_filled_level_eV": -5.88, "dipole_D": -1.33, "starts_tried": 9}, {"distance_Å": 1.0, "screening": 0.00706, "electrons": "26 σ, 28 π, 8 δ", "spin": 0, "S²": 0.0, "highest_filled_level_eV": -5.39, "dipole_D": -1.15, "next_configuration_eV": 0.03, "starts_tried": 11}, {"distance_Å": 1.1, "screening": 0.00465, "electrons": "27 σ, 27 π, 8 δ", "spin": 2, "S²": 2.01, "highest_filled_level_eV": -4.95, "dipole_D": -0.32, "next_configuration_eV": 0.01, "starts_tried": 14}, {"distance_Å": 1.2, "screening": 0.003, "electrons": "28 σ, 26 π, 8 δ", "spin": 2, "S²": 2.01, "highest_filled_level_eV": -5.59, "dipole_D": -0.58, "next_configuration_eV": 0.7, "starts_tried": 32}, {"distance_Å": 1.3, "screening": 0.00186, "electrons": "28 σ, 26 π, 8 δ", "spin": 2, "S²": 2.01, "highest_filled_level_eV": -5.81, "dipole_D": -1.11, "starts_tried": 32}, {"distance_Å": 1.4, "screening": 0.00107, "electrons": "28 σ, 26 π, 8 δ", "spin": 2, "S²": 2.01, "highest_filled_level_eV": -5.77, "dipole_D": -1.51, "spin_in_other_methods": {"MP2": 0}, "starts_tried": 35}, {"distance_Å": 1.5, "screening": 0.000511, "electrons": "28 σ, 26 π, 8 δ", "spin": 2, "S²": 2.01, "highest_filled_level_eV": -5.75, "dipole_D": -1.84, "spin_in_other_methods": {"MP2": 0}, "starts_tried": 36}, {"distance_Å": 1.6, "screening": 0.000119, "electrons": "28 σ, 26 π, 8 δ", "spin": 2, "S²": 2.01, "highest_filled_level_eV": -5.77, "dipole_D": -2.17, "spin_in_other_methods": {"MP2": 0}, "starts_tried": 38}, {"distance_Å": 1.8, "screening": -0.000331, "electrons": "28 σ, 26 π, 8 δ", "spin": 2, "S²": 2.01, "highest_filled_level_eV": -5.57, "dipole_D": -2.81, "next_configuration_eV": 0.74, "starts_tried": 39}, {"distance_Å": 2.0, "screening": -0.000509, "electrons": "28 σ, 26 π, 8 δ", "spin": 2, "S²": 2.01, "highest_filled_level_eV": -5.47, "dipole_D": -3.42, "spin_in_other_methods": {"Hartree–Fock": 4}, "next_configuration_eV": 0.44, "starts_tried": 37}]}, "convergence_with_the_basis": [{"distance_Å": 0.4, "r²SCAN_eV": {"double_zeta": 2952.2, "triple_zeta": 2911.8, "quadruple_zeta": 2909.1}, "triple_over_quadruple_in_%": 0.1}, {"distance_Å": 0.8, "r²SCAN_eV": {"double_zeta": 286.2, "triple_zeta": 284.0, "quadruple_zeta": 283.7}, "triple_over_quadruple_in_%": 0.1}, {"distance_Å": 1.2, "r²SCAN_eV": {"double_zeta": 34.58, "triple_zeta": 34.22, "quadruple_zeta": 34.14}, "triple_over_quadruple_in_%": 0.2}, {"distance_Å": 1.5, "r²SCAN_eV": {"double_zeta": 4.788, "triple_zeta": 4.673, "quadruple_zeta": 4.66}, "triple_over_quadruple_in_%": 0.3}], "against_VASP": {"about": "How close VASP's PAW files can come. These are other runs than those above: r²SCAN without spin and with Fermi smearing of 0.3 eV, for the pair and its atoms, so that both codes treat spin and occupations alike. The values are free energies. VASP had its PBE-made files, a cubic box of 11 Å and the stated cutoff. Its error is against PySCF with all electrons, and includes those of its frozen cores, its overlapping spheres, its cutoff and its box, and that of PySCF's basis. The box's reached 3.5% in tests with Cs, at 3 eV. VASP's error is given as a percentage only where the all-electron repulsion is over 3 eV. A null is a run that didn't converge or finish, as VASP's may not where its spheres overlap far.", "values": [{"distance_Å": 0.9, "all_electrons_eV": 163.9, "VASP_eV": {"Ni and Se at 400 eV": 87.69, "Ni_pv and Se at 400 eV": 94.85, "Ni_sv_GW and Se_sv_GW at 900 eV": 193.7}, "error_in_%": {"Ni and Se at 400 eV": -46.5, "Ni_pv and Se at 400 eV": -42.1, "Ni_sv_GW and Se_sv_GW at 900 eV": 18.1}}, {"distance_Å": 1.0, "all_electrons_eV": 95.94, "VASP_eV": {"Ni and Se at 400 eV": 57.13, "Ni_pv and Se at 400 eV": 58.02, "Ni_sv_GW and Se_sv_GW at 900 eV": 101.6}, "error_in_%": {"Ni and Se at 400 eV": -40.5, "Ni_pv and Se at 400 eV": -39.5, "Ni_sv_GW and Se_sv_GW at 900 eV": 5.9}}, {"distance_Å": 1.1, "all_electrons_eV": 57.1, "VASP_eV": {"Ni and Se at 400 eV": 38.75, "Ni_pv and Se at 400 eV": 38.32, "Ni_sv_GW and Se_sv_GW at 900 eV": 56.42}, "error_in_%": {"Ni and Se at 400 eV": -32.1, "Ni_pv and Se at 400 eV": -32.9, "Ni_sv_GW and Se_sv_GW at 900 eV": -1.2}}, {"distance_Å": 1.2, "all_electrons_eV": 33.7, "VASP_eV": {"Ni and Se at 400 eV": 26.35, "Ni_pv and Se at 400 eV": 25.95, "Ni_sv_GW and Se_sv_GW at 900 eV": 32.65}, "error_in_%": {"Ni and Se at 400 eV": -21.8, "Ni_pv and Se at 400 eV": -23.0, "Ni_sv_GW and Se_sv_GW at 900 eV": -3.1}}, {"distance_Å": 1.3, "all_electrons_eV": 19.19, "VASP_eV": {"Ni and Se at 400 eV": 16.8, "Ni_pv and Se at 400 eV": 16.74, "Ni_sv_GW and Se_sv_GW at 900 eV": 18.74}, "error_in_%": {"Ni and Se at 400 eV": -12.4, "Ni_pv and Se at 400 eV": -12.7, "Ni_sv_GW and Se_sv_GW at 900 eV": -2.3}}, {"distance_Å": 1.4, "all_electrons_eV": 10.04, "VASP_eV": {"Ni and Se at 400 eV": 9.515, "Ni_pv and Se at 400 eV": 9.642, "Ni_sv_GW and Se_sv_GW at 900 eV": 9.951}, "error_in_%": {"Ni and Se at 400 eV": -5.3, "Ni_pv and Se at 400 eV": -4.0, "Ni_sv_GW and Se_sv_GW at 900 eV": -0.9}}, {"distance_Å": 1.5, "all_electrons_eV": 4.249, "VASP_eV": {"Ni and Se at 400 eV": 4.29, "Ni_pv and Se at 400 eV": 4.371, "Ni_sv_GW and Se_sv_GW at 900 eV": 4.261}, "error_in_%": {"Ni and Se at 400 eV": 1.0, "Ni_pv and Se at 400 eV": 2.9, "Ni_sv_GW and Se_sv_GW at 900 eV": 0.3}}, {"distance_Å": 1.6, "all_electrons_eV": 0.608, "VASP_eV": {"Ni and Se at 400 eV": 0.746, "Ni_pv and Se at 400 eV": 0.735, "Ni_sv_GW and Se_sv_GW at 900 eV": 0.628}}, {"distance_Å": 1.8, "all_electrons_eV": -2.938, "VASP_eV": {"Ni and Se at 400 eV": -2.875, "Ni_pv and Se at 400 eV": -2.912, "Ni_sv_GW and Se_sv_GW at 900 eV": -2.927}}, {"distance_Å": 2.0, "all_electrons_eV": -3.947, "VASP_eV": {"Ni and Se at 400 eV": -3.914, "Ni_pv and Se at 400 eV": -3.935, "Ni_sv_GW and Se_sv_GW at 900 eV": -3.937}}, {"distance_Å": 2.2, "all_electrons_eV": -3.895, "VASP_eV": {"Ni and Se at 400 eV": -3.862, "Ni_pv and Se at 400 eV": -3.875, "Ni_sv_GW and Se_sv_GW at 900 eV": -3.883}}]}, "notes_on_the_results": {"doubts": ["The free Ni atom was run several times, for different pairs, and ended in determinants within 0.001 eV of each other, which differ in how its open shell is filled. Their highest filled levels run from -5.02 to -4.99 eV, so that level is unsure by 0.6%.", "At 1.8, 2 Å a coupled-cluster amplitude is over 0.25, so one determinant describes the pair poorly, and MP2 and CCSD(T) are less sure there."]}, "run_times": ["a free atom's levels in PySCF, in r²SCAN and then Hartree–Fock, to choose its frozen core, 2 runs (1 atoms): 7 to 14 s each on 16 vCPUs (AMD EPYC).", "all-electron runs of a free atom in PySCF: a search of its configurations in r²SCAN, and then LDA, PBE0, ωB97M-V, Hartree–Fock, MP2 and CCSD(T), 2 runs (1 atoms): 25 to 200 s each on 16 vCPUs (AMD EPYC).", "all-electron runs of the pair at each distance in PySCF: a search of its configurations in r²SCAN, and then LDA, PBE0, ωB97M-V, Hartree–Fock, MP2 and CCSD(T) (2 atoms): 5,632 s on 32 vCPUs (Intel Xeon).", "a search of the pair's configurations, in all-electron Hartree–Fock in PySCF (2 atoms): 1,374 s on 16 vCPUs (Intel Xeon).", "all-electron runs of a free atom in PySCF, from each high-spin filling of its s and d orbitals: r²SCAN, LDA, PBE0, ωB97M-V, Hartree–Fock, MP2 and CCSD(T) (1 atoms): 191 s on 16 vCPUs (AMD EPYC).", "all-electron r²SCAN single points without spin in PySCF, of the pair and its atoms (2 atoms): 192 s on 16 vCPUs (Intel Xeon)."]}